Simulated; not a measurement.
{"formula": "La2Zn6Si3", "space_group": "P-62m", "property": "orbital make-up of the electronic states", "method": {"name": "r²SCAN, with Löwdin's projections of the states", "program": "our DFT code", "known_error": "In our tests on 61 crystals, our DFT code and VASP agreed within 0.05 eV on a centre and 1 point on a share nine times in ten, but another choice of orbitals often changes a share by 10 to 60% of itself, and typically moves a centre by 0.1 eV, or by 0.3 for an early metal's d and 0.7 for a metal's p."}, "notes": ["Our DFT code projects the states on free atoms' orbitals, made orthogonal by Löwdin's method, and our own script averages over energy, so counts and shares are approximate.", "A shell's centre is the mean energy of the middle 80% of its filled states, over all its element's atoms, and its marks are the means around their 10% and 90% points. Its count includes its share of the bonds, so a formally empty shell has one too.", "In our tests against measurement (in arXiv:1505.05245 and arXiv:2007.11150), r²SCAN put the d states of Zn and Cd 1.6 to 3.2 eV too high.", "Energies are from the Fermi level, and states are counted down to −12 eV, or −17 for La 5d, Zn 3d and Si 3p. A shell may have gaps between its marks, so its centre is a mean and needn't be a level. Weight in a distant band can pull a mark far out, and the centre too.", "Densities of states are of both spins, and are converged to about 5%, except beside narrow peaks and in dips. Those at the Fermi level are averaged over about 0.1 eV, so beside a steep edge they take in its tail.", "The d shell of La is wide enough to take in part of the neighbours' states, so its weight in the filled states and at the Fermi level can be too high.", "The f shell of La is empty in the free atom, so its count is mixed in from other states, and its weight in the filled states and at the Fermi level depends much on the projection."], "caution": "Some of these results are doubtful; see the notes after them.", "structure": {"cell": {"a": 7.572, "c": 4.111}, "sites": [["La", "2c", "1/3", "2/3", 0], ["Zn", "3f", 0.1895, 0, 0], ["Zn", "3g", 0.703, 0, 0.5], ["Si", "3g", 0.3701, 0, 0.5]], "relaxed_in": "r²SCAN", "starting_structure": "a calculated one from the Open Quantum Materials Database"}, "values": {"filled_shells": {"La 5d": {"electrons_per_atom": 2.7, "centre_eV": -3.02, "lower_mark_eV": -7.9, "upper_mark_eV": -0.8}, "La 4f": {"electrons_per_atom": 0.2, "centre_eV": -2.16, "lower_mark_eV": -5.9, "upper_mark_eV": -0.6}, "Zn 3d": {"electrons_per_atom": 9.9, "centre_eV": -8.07, "lower_mark_eV": -8.5, "upper_mark_eV": -7.6}, "Si 3p": {"electrons_per_atom": 3.6, "centre_eV": -3.33, "lower_mark_eV": -6.8, "upper_mark_eV": -1.4}}, "states_at_the_fermi_level_per_eV_per_atom": 0.096, "mean_states_per_eV_per_atom_in_ranges_from_the_fermi_level": {"−1.5 to 0 eV": 0.24, "−0.3 to 0 eV": 0.06, "0 to 0.3 eV": 0.2, "0 to 1.5 eV": 0.5}, "shares_at_the_fermi_level_percent": {"La 5d": 39, "Si 3p": 13, "La 4f": 5, "Zn 3d": 2, "the rest": 42}, "states_at_the_fermi_level_per_eV_per_atom_of_its_element": {"La 5d": 0.2, "La 4f": 0.028, "Zn 3d": 0.003, "Si 3p": 0.045}}, "ground_state": {"method": "r²SCAN", "program": "our DFT code", "energy_above_hull_meV_per_atom": 0, "magnetic_order": "none"}, "notes_on_the_results": {"notes": ["Within 1.5 eV of the Fermi level the density of states, per eV and atom and averaged over about 0.1 eV, is highest (0.79) at +0.90 eV. Within 1.5 eV of the Fermi level it is lowest (0.054) at −0.15 eV.", "The rest of the states lies in shells that aren't named, such as most elements' outer s, or in no orbital, as between the atoms. At the Fermi level it is so large that the named shells are a poor description. Most metals' empty p shells aren't projected on, so their neighbours' counts and shares take in part of that weight."]}, "run_times": {"this_property": ["Our DFT code, r²SCAN single point with density of states (11 atoms, 324 k-points, 1,600-point k-mesh for the density of states): 33 s on 16 vCPUs (AMD EPYC)."]}}